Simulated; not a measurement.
{"material": "amorphous Mg₅₀Si₅₀ oxynitride with 20% N", "family": "silicate glasses and oxynitrides", "design": {"base": "Si", "second": "Mg", "second_percent": 50, "third": null, "third_percent": 0, "fourth": null, "fourth_percent": 0, "nitrogen": 20}, "nominal_atomic_percent": {"Mg": 21.15, "N": 11.54, "O": 46.15, "Si": 21.15}, "method": "One cell of this glass, which learned potentials quenched from the melt and DFT then relaxed. One cell's values scatter about the glass's. Springs kept the hot anions from pairing. So fast a quench leaves more disorder than a real glass has, and the composition may really crystallise or unmix. VASP then calculated the cells in r²SCAN+rVV10 at one k-point, without spin. A cell counts as relaxed if no force is over 0.15 eV/Å. A learned potential proposes how the ions follow a strain or a field, and directions in which it slides are pinned. That can leave one cell's modulus a fifth too high. The moduli are Voigt's averages, an upper bound. Neighbours are counted within 1.32 times the cation's usual distance to its three nearest anions, and their means are over the cations. The mean bond length averages each kind of bond's median. The formation energy is from the elements' crystals and molecules, whose runs had their own cutoff and k-meshes, with no correction. The electrons' responses are plain r²SCAN's. The spectrum is of independent electrons on a finer mesh, with the empty bands raised by HSE06's shift. Tauc's line is fitted where α is 30,000 to 200,000 per cm, and no gap is given where it ends well below the cells' lowest transitions. The index is at 633 nm, from ε∞ in a finite field, with that spectrum's dispersion.", "check_against_measurements": {"summary": "Against measurements on dense films and bulk glasses of oxides and oxynitrides, this method's mean error, and its root-mean-square error in a change, were: density 1% low and 5% (45 cases); Young's modulus 18% low and 21% (29 cases); index 1% high and 3% (34 cases); dielectric constant κ 3% low and 37% (76 cases); Tauc gap 13% low and 23% (31 cases, and 1 with no value). Over amorphous materials of all sorts, they were 1% high and 2% for 50 bond lengths, and 1% high and 13% for 53 coordination numbers. No formation energy or thermal conductivity was compared.", "properties": {"density": {"bar": "met", "least_change_taken_as_resolved": "12%"}, "Young's modulus": {"bar": "missed, with an error in a change of 21% (23% among films), against a bar of 11% and 64% for predicting no change", "least_change_taken_as_resolved": "26%"}, "refractive index": {"bar": "missed, with an error in a change of 4.1% among films, against a bar of 3.5% and 19% for predicting no change", "least_change_taken_as_resolved": "7%"}, "dielectric constant κ": {"bar": "missed, with an error in a change of 37% (45% among films), against a bar of 15% and 90% for predicting no change", "least_change_taken_as_resolved": "45%"}, "Tauc gap": {"bar": "missed, with an error in a change of 23%, against a bar of 9% and 39% for predicting no change", "least_change_taken_as_resolved": "26%"}, "mean bond length": {"bar": "missed, with an error in a change of 2.7% among films, against a bar of 2% and 22% for predicting no change", "least_change_taken_as_resolved": "4%"}, "mean coordination number": {"bar": "missed, with an error in a change of 13% (15% among films), against a bar of 10% and 69% for predicting no change", "least_change_taken_as_resolved": "17%"}}}, "atoms_in_the_cell": {"Mg": 22, "N": 12, "O": 48, "Si": 22}, "density_g_per_cm3": 2.802, "youngs_modulus_gpa": 116.292, "mean_coordination": 4.409, "mean_bond_length_angstrom": 1.874, "formation_energy_ev_per_atom": -2.572, "static_dielectric_constant": 7.88, "refractive_index": 1.676, "tauc_gap_ev": 5.127, "bulk_modulus_gpa": 97.651, "shear_modulus_gpa": 44.676, "electronic_dielectric_constant": 2.756, "hse06_gap_between_levels_at_gamma_ev": 4.112, "failures": [], "structure_from_the_learned_potential": {"cubic_cell_side_angstrom": 10.764, "positions_angstrom": {"Mg": [[9.78, 9.227, 9.41], [0.001, 6.518, 7.6], [2.182, 5.168, 0.08], [10.208, 1.092, 10.429], [9.474, 6.192, 10.458], [0.463, 9.084, 3.796], [4.588, 8.975, 8.009], [6.107, 9.651, 2.011], [1.464, 9.626, 1.417], [7.122, 4.35, 3.186], [2.572, 7.803, 6.148], [8.061, 10.163, 4.168], [0.191, 4.557, 1.748], [1.716, 0.066, 7.953], [3.431, 0.756, 3.191], [6.71, 7.666, 10.112], [8.416, 2.006, 8.141], [7.761, 7.387, 5.737], [5.21, 2.048, 1.124], [6.988, 4.217, 5.996], [0.161, 0.954, 5.128], [6.854, 4.351, 0.323]], "N": [[3.44, 0.833, 0.928], [1.029, 0.273, 3.115], [0.428, 4.18, 5.749], [6.816, 0.539, 0.749], [1.506, 0.815, 9.975], [4.018, 10.731, 8.903], [2.522, 9.032, 10.609], [9.507, 5.253, 8.461], [1.688, 1.666, 6.511], [0.26, 4.855, 10.623], [3.162, 3.947, 5.443], [4.25, 2.401, 7.733]], "O": [[6.853, 9.092, 5.236], [9.512, 7.839, 6.635], [7.25, 2.97, 1.691], [1.131, 2.505, 1.419], [2.914, 3.254, 10.279], [5.354, 0.023, 6.586], [4.347, 8.564, 5.976], [5.106, 7.358, 8.887], [7.381, 3.643, 7.814], [7.279, 5.699, 9.715], [5.783, 7.917, 1.117], [7.624, 1.046, 3.388], [7.993, 6.5, 3.982], [10.337, 9.697, 0.764], [8.458, 3.887, 4.721], [4.28, 5.894, 0.254], [0.314, 7.749, 9.244], [9.761, 10.068, 5.097], [4.144, 2.72, 2.777], [6.551, 1.124, 8.668], [9.855, 2.027, 6.662], [9.493, 2.733, 9.631], [5.753, 3.933, 4.55], [9.948, 7.725, 2.517], [5.451, 3.14, 10.257], [4.047, 1.745, 5.064], [8.659, 7.985, 0.037], [1.814, 6.11, 6.88], [0.838, 3.492, 8.322], [6.121, 5.346, 1.864], [2.159, 6.282, 4.478], [7.253, 5.981, 6.942], [10.335, 5.27, 3.539], [2.45, 8.739, 7.946], [10.637, 10.041, 7.687], [6.597, 9.421, 9.369], [1.014, 8.784, 5.612], [4.231, 4.854, 8.618], [8.049, 9.335, 2.363], [10.56, 2.615, 3.69], [2.551, 6.574, 9.443], [8.85, 5.497, 1.572], [9.539, 1.442, 1.569], [8.738, 0.176, 9.511], [1.845, 8.216, 2.752], [4.066, 6.785, 2.78], [1.881, 5.576, 1.959], [4.922, 10.167, 3.768]], "Si": [[7.84, 5.164, 8.236], [2.448, 6.727, 2.916], [3.202, 2.429, 6.327], [9.178, 8.75, 1.396], [10.028, 3.98, 4.54], [10.406, 4.06, 9.326], [4.154, 6.246, 9.42], [3.058, 10.594, 10.277], [1.91, 8.103, 9.354], [4.263, 3.351, 9.199], [7.825, 1.448, 1.865], [9.154, 6.315, 2.926], [1.916, 5.108, 5.617], [10.385, 9.168, 6.358], [2.234, 1.924, 0.276], [5.059, 0.878, 7.969], [5.105, 6.529, 1.574], [0.47, 2.846, 6.897], [5.32, 9.662, 5.295], [7.134, 0.069, 9.875], [4.335, 3.243, 4.295], [0.196, 1.567, 2.462]]}}, "structure_relaxed_by_dft": {"cubic_cell_side_angstrom": 10.737, "positions_angstrom": {"Mg": [[9.753, 9.207, 9.378], [10.735, 6.501, 7.594], [2.192, 5.145, 0.101], [10.19, 1.091, 10.395], [9.483, 6.188, 10.427], [0.466, 9.066, 3.789], [4.581, 8.953, 7.988], [6.077, 9.623, 1.998], [1.464, 9.596, 1.42], [7.11, 4.334, 3.179], [2.567, 7.778, 6.146], [8.035, 10.141, 4.157], [0.177, 4.545, 1.752], [1.722, 0.055, 7.934], [3.422, 0.764, 3.183], [6.692, 7.641, 10.078], [8.392, 1.99, 8.118], [7.735, 7.365, 5.718], [5.202, 2.055, 1.123], [6.95, 4.205, 5.985], [0.158, 0.946, 5.113], [6.852, 4.33, 0.313]], "N": [[3.446, 0.827, 0.925], [1.024, 0.273, 3.12], [0.425, 4.159, 5.741], [6.798, 0.538, 0.746], [1.506, 0.806, 9.952], [4.003, 10.706, 8.866], [2.527, 8.999, 10.592], [9.473, 5.243, 8.449], [1.681, 1.644, 6.485], [0.274, 4.836, 10.596], [3.146, 3.934, 5.429], [4.247, 2.395, 7.702]], "O": [[6.838, 9.065, 5.224], [9.495, 7.809, 6.617], [7.239, 2.965, 1.684], [1.136, 2.498, 1.42], [2.916, 3.248, 10.248], [5.35, 0.04, 6.546], [4.331, 8.548, 5.964], [5.088, 7.342, 8.863], [7.353, 3.625, 7.794], [7.235, 5.687, 9.688], [5.768, 7.893, 1.107], [7.606, 1.056, 3.39], [7.958, 6.492, 3.963], [10.318, 9.685, 0.752], [8.427, 3.883, 4.714], [4.259, 5.872, 0.259], [0.303, 7.727, 9.238], [9.73, 10.039, 5.082], [4.111, 2.741, 2.751], [6.54, 1.118, 8.64], [9.817, 2.007, 6.635], [9.457, 2.725, 9.611], [5.736, 3.925, 4.531], [9.926, 7.719, 2.502], [5.449, 3.129, 10.227], [4.033, 1.737, 5.029], [8.632, 7.97, 0.028], [1.805, 6.092, 6.887], [0.829, 3.463, 8.302], [6.118, 5.324, 1.854], [2.15, 6.278, 4.488], [7.221, 5.967, 6.921], [10.314, 5.286, 3.554], [2.441, 8.713, 7.934], [10.608, 10.02, 7.678], [6.58, 9.391, 9.331], [1.029, 8.786, 5.603], [4.226, 4.84, 8.582], [8.02, 9.323, 2.351], [10.522, 2.634, 3.661], [2.536, 6.545, 9.426], [8.853, 5.479, 1.565], [9.514, 1.438, 1.562], [8.718, 0.174, 9.484], [1.852, 8.199, 2.753], [4.068, 6.752, 2.793], [1.871, 5.558, 1.973], [4.911, 10.138, 3.744]], "Si": [[7.809, 5.149, 8.214], [2.446, 6.709, 2.925], [3.19, 2.412, 6.304], [9.152, 8.743, 1.381], [9.999, 3.98, 4.536], [10.376, 4.049, 9.307], [4.139, 6.225, 9.392], [3.056, 10.561, 10.249], [1.904, 8.075, 9.342], [4.262, 3.338, 9.166], [7.806, 1.44, 1.86], [9.132, 6.311, 2.92], [1.905, 5.095, 5.619], [10.361, 9.149, 6.346], [2.236, 1.917, 0.274], [5.051, 0.876, 7.939], [5.095, 6.504, 1.575], [0.464, 2.819, 6.878], [5.308, 9.639, 5.275], [7.114, 0.067, 9.849], [4.312, 3.248, 4.273], [0.196, 1.564, 2.458]]}}, "run_times": ["melt and quench on the learned potential PET-MAD-S 1.6 (with VASP's single points, to correct its pressure), 6 runs (104 atoms): 4,289 to 4,578 s each on 4 vCPUs (Intel Xeon).", "r²SCAN+rVV10 relaxation in VASP, 6 runs (104 atoms): 261 to 435 s each on 16 vCPUs (AMD EPYC, Intel Xeon).", "r²SCAN response to a field in VASP, 4 runs (104 atoms): 686 to 1,147 s each on 16 vCPUs (AMD EPYC).", "r²SCAN+rVV10 force constants in VASP, 4 runs (104 atoms): 374 to 498 s each on 16 vCPUs (AMD EPYC, Intel Xeon).", "r²SCAN+rVV10 elastic constants in VASP, 6 runs (104 atoms): 556 to 971 s each on 16 vCPUs (AMD EPYC).", "HSE06 levels in VASP, 4 runs (104 atoms): 77 to 151 s each on 16 vCPUs (AMD EPYC, Intel Xeon).", "r²SCAN optical spectrum in VASP, 4 runs (104 atoms): 385 to 596 s each on 16 vCPUs (AMD EPYC, Intel Xeon)."]}